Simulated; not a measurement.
{"material": "NbNi₃ on c-BN(110)", "family": "contacts to nitride semiconductors", "design": {"semiconductor": "c-BN", "face": "(110)", "contact": "NbNi3"}, "name": "NbNi₃ on c-BN(110)", "semiconductor": "c-BN", "semiconductor_face": "(110)", "contact": "NbNi3", "contact_structure": "relaxed from COD 1522733", "contact_space_group": "Pmmn", "spin": "none, so any magnetic order is left out", "terminating_element": null, "segregated_element": null, "method": "Periodic cells of alternating semiconductor and contact, each with two interfaces and its own orientation of the contact, which takes the strain. The learned potential PET-MAD chose each cell's endings and arrangement. Our DFT code then relaxed all but the semiconductor's middle in r²SCAN (PAW, 480 eV). A barrier joins r²SCAN's Fermi level to the bulk's HSE06 band edges through the electrostatic potential in that middle, with spin–orbit coupling in the valence edge. It and the interface energy are means of the cell's two interfaces. The interface energy is against the bulk semiconductor and the strained contact, whose strain energy is the learned potential's, at the chemical potentials given, which are in the middle of any range that is left free, and against the pure element for any added atoms. That with no reservoir has each cell at the potentials that favour it least, of those that the two crystals allow. A relaxation has settled once its forces are under 0.12 eV/Å and the next step promises under 0.03 eV, or once they are under 0.35 eV/Å and two steps have gained under 0.03 eV.", "check_against_measurements": {"summary": "This method failed its comparison with measurements on such contacts. Against published electron barriers of 13 contacts on GaN and AlN, it was 1.16 eV off (root mean square), though studies of n-type and p-type layers differ by more than that among themselves. Within one study, the difference between two contacts was 1.00 eV off, which is worse than the 0.42 eV of predicting none. AlGaN₂, BN, most compounds and interface energies are unchecked. That comparison came before the search was made to favour stoichiometric faces, and a rerun of most of its cases was still worse than predicting none. The calculated gaps of GaN and AlN are 3.15 and 5.61 eV, against a measured 3.43 (Liu et al., MRS Proceedings) and 6.02 (Physical Review B 82, 075208, 2010). So these values are this method's, and aren't known to be a real contact's.", "properties": {}}, "notes": ["every interface is clean and at 0 K; the search lets the outer 3 to 4 Å of each crystal mix, which for a reactive metal can take up most or all of the contact, as that may be only 11 Å thick", "the search is short and can miss the lowest arrangement, and the barriers have no image lowering or band bending", "the k-mesh is shifted to leave out the zone's centre, so states at a band's very edge aren't sampled; a negative barrier means that the Fermi level lies in the band, and its size is rough", "VASP supplied the band edges' small steps from the k-mesh to the true extrema, and the spin–orbit shift", "in choosing the cells, any more or less N than a stoichiometric face has was priced at whichever end of the semiconductor's range of chemical potentials favours it least"], "electron_barrier_eV": 2.93, "hole_barrier_eV": 2.85, "hse06_band_gap_eV": 5.78, "interface_energy_J_per_m2": 3.73, "interface_energy_with_no_reservoir_J_per_m2": 3.86, "values_are": "means over the cells", "cells_without_a_result": 0, "barrier_standard_error_eV": 0.19, "barrier_standard_error_is": "from the 0.27 eV by which such a contact's cells usually scatter", "chemical_potentials_against_the_elements_eV": {"B": -1.32, "N": -1.32, "Nb": -0.56, "Ni": -0.19}, "cells": [{"contact_face": "(010)", "contact_strains_percent": [-1.0, -1.9], "area_angstrom2": 55.4, "formula": "B96N96Nb18Ni48", "electron_barrier_eV": 2.86, "hole_barrier_eV": 2.92, "interface_energy_J_per_m2": 3.92, "k_mesh": [6, 2, 1], "largest_force_eV_per_angstrom": 0.122, "relaxation_settled": true, "thickest_mixed_layer_angstrom": 0.0, "contact_atoms": 66, "contact_atoms_over_3.6_angstrom_from_the_semiconductors": 43, "structure_from_the_learned_potential": {"lattice_angstrom": [[2.555, 3.613, 0.0], [-10.22, 7.227, 0.0], [-4.927, 3.637, 35.676]], "species": ["Ni", "Ni", "Ni", "Nb", "Nb", "Nb", "Ni", "Ni", "Ni", "Ni", "Ni", "Ni", "Nb", "Nb", "Nb", "Ni", "Ni", "Ni", "N", "N", "B", "N", "N", "B", "N", "N", "B", "B", "B", "B", "N", "N", "B", "B", "N", "B", "N", "B", "N", "B", "B", "N", "N", "N", "N", "B", "B", "B", "N", "N", "N", "B", "B", "B", "N", "B", "B", "B", "N", "N", "N", "N", "B", "B", "B", "N", "B", "B", "N", "N", "N", "B", "N", "B", "N", "B", "N", "B", "N", "N", "N", "N", "N", "N", "B", "B", "B", "B", "B", "B", "N", "N", "N", "N", "N", "N", "B", "B", "B", "B", "B", "B", "N", "N", "N", "N", "N", "N", "B", "B", "B", "B", "B", "B", "N", "N", "N", "N", "N", "N", "B", "B", "B", "B", "B", "B", "N", "N", "N", "N", "N", "N", "B", "B", "B", "B", "B", "B", "N", "N", "N", "N", "N", "N", "B", "B", "B", "B", "B", "B", "B", "N", "N", "N", "N", "B", "B", "N", "N", "B", "B", "B", "N", "N", "N", "B", "B", "B", "N", "B", "N", "N", "B", "B", "B", "B", "B", "N", "N", "B", "N", "N", "B", "B", "N", "N", "B", "N", "B", "N", "B", "N", "B", "N", "B", "B", "N", "N", "B", "B", "B", "B", "B", "N", "B", "N", "N", "N", "N", "N", "Ni", "Ni", "Ni", "Nb", "Nb", "Nb", "Ni", "Ni", "Ni", "Ni", "Ni", "Ni", "Nb", "Nb", "Nb", "Ni", "Ni", "Ni", "Ni", "Ni", "Ni", "Ni", "Ni", "Ni", "Ni", "Ni", "Ni", "Nb", "Nb", "Nb", "Ni", "Ni", "Ni", "Ni", "Ni", "Ni", "Ni", "Ni", "Ni", "Nb", "Nb", "Nb", "Ni", "Ni", "Ni", "Ni", "Ni", "Ni"], "cartesian_positions_angstrom": [[-7.117, 9.291, -14.064], [-0.322, 4.523, -14.002], [-3.729, 6.896, -13.948], [0.536, 2.104, -14.025], [-2.895, 4.486, -13.857], [-6.291, 6.859, -13.851], [1.799, 3.913, -12.935], [-1.594, 2.643, -12.756], [-8.519, 7.45, -12.723], [-1.57, 6.218, -12.649], [-5.071, 8.668, -12.605], [-5.077, 4.938, -12.584], [-7.418, 9.34, -11.567], [-3.812, 6.669, -11.431], [-0.133, 4.43, -11.416], [0.165, 1.664, -11.25], [-6.484, 6.996, -11.206], [-2.722, 4.202, -11.13], [-2.593, 2.66, -9.66], [-0.005, 2.726, -9.607], [-1.277, 1.887, -9.55], [-5.082, 6.264, -9.538], [-7.629, 6.27, -9.548], [-1.351, 5.488, -9.541], [-7.627, 9.875, -9.536], [-2.604, 6.317, -9.514], [1.277, 1.901, -9.496], [-3.802, 5.438, -9.418], [-6.343, 9.08, -9.439], [-6.371, 5.563, -9.352], [-1.279, 0.888, -8.335], [-8.939, 8.11, -8.328], [-0.009, 3.63, -8.312], [0.01, 0.004, -8.314], [-1.307, 4.487, -8.321], [-2.568, 3.568, -8.312], [-6.379, 4.497, -8.295], [-7.654, 7.23, -8.297], [-6.362, 8.097, -8.282], [-5.092, 7.217, -8.273], [-5.117, 3.596, -8.274], [-3.835, 4.458, -8.274], [-0.01, 2.702, -7.042], [-2.566, 2.678, -7.036], [-7.669, 9.929, -7.027], [-1.283, 1.79, -7.019], [1.272, 1.806, -7.016], [-1.294, 5.397, -7.01], [-5.102, 6.313, -7.007], [-2.565, 6.307, -7.003], [-7.664, 6.322, -7.014], [-6.385, 9.036, -6.989], [-3.83, 5.399, -6.978], [-6.385, 5.428, -6.974], [-8.948, 8.131, -5.753], [-0.007, 3.605, -5.743], [-0.003, -0.002, -5.742], [-2.558, 3.595, -5.739], [-1.283, 0.894, -5.751], [-1.286, 4.503, -5.749], [-6.387, 8.131, -5.738], [-6.386, 4.52, -5.733], [-5.106, 7.23, -5.728], [-5.111, 3.607, -5.729], [-7.668, 7.234, -5.735], [-3.833, 4.501, -5.734], [1.278, 1.806, -4.467], [-1.28, 1.804, -4.469], [-7.666, 9.935, -4.471], [-0.001, 2.701, -4.471], [-2.56, 2.698, -4.47], [-1.282, 5.413, -4.466], [-5.105, 6.323, -4.469], [-6.386, 9.038, -4.46], [-2.556, 6.321, -4.467], [-6.385, 5.428, -4.453], [-7.664, 6.327, -4.47], [-3.828, 5.416, -4.46], [-6.387, 8.13, -3.194], [-3.832, 4.517, -3.194], [-6.387, 4.517, -3.194], [-1.278, 4.517, -3.194], [-8.942, 8.13, -3.194], [-1.278, 0.903, -3.194], [-7.665, 7.227, -3.194], [-5.11, 3.613, -3.194], [-5.11, 7.227, -3.194], [-2.555, 3.613, -3.194], [-10.22, 7.227, -3.194], [0.0, 3.613, -3.194], [-7.665, 6.323, -1.916], [-2.555, 6.323, -1.916], [-5.11, 6.323, -1.916], [-2.555, 2.71, -1.916], [-7.665, 9.936, -1.916], [0.0, 2.71, -1.916], [-6.387, 9.033, -1.916], [-3.832, 5.42, -1.916], [-6.387, 5.42, -1.916], [-1.278, 5.42, -1.916], [1.278, 1.807, -1.916], [-1.278, 1.807, -1.916], [-6.387, 8.13, -0.639], [-3.832, 4.517, -0.639], [-6.387, 4.517, -0.639], [-1.278, 4.517, -0.639], [-8.942, 8.13, -0.639], [-1.278, 0.903, -0.639], [-7.665, 7.227, -0.639], [-5.11, 3.613, -0.639], [-5.11, 7.227, -0.639], [-2.555, 3.613, -0.639], [0.0, 0.0, -0.639], [0.0, 3.613, -0.639], [-7.665, 6.323, 0.639], [-2.555, 6.323, 0.639], [-5.11, 6.323, 0.639], [-2.555, 2.71, 0.639], [-7.665, 9.936, 0.639], [0.0, 2.71, 0.639], [-6.387, 9.033, 0.639], [-3.832, 5.42, 0.639], [-6.387, 5.42, 0.639], [-1.278, 5.42, 0.639], [-8.942, 9.033, 0.639], [-1.278, 1.807, 0.639], [-6.387, 8.13, 1.916], [-3.832, 4.517, 1.916], [-6.387, 4.517, 1.916], [-1.278, 4.517, 1.916], [-8.942, 8.13, 1.916], [-1.278, 0.903, 1.916], [-7.665, 7.227, 1.916], [-5.11, 3.613, 1.916], [-5.11, 7.227, 1.916], [-2.555, 3.613, 1.916], [-10.22, 7.227, 1.916], [0.0, 3.613, 1.916], [-7.665, 6.323, 3.194], [-2.555, 6.323, 3.194], [-5.11, 6.323, 3.194], [-2.555, 2.71, 3.194], [-7.665, 9.936, 3.194], [0.0, 2.71, 3.194], [-6.387, 9.033, 3.194], [-3.832, 5.42, 3.194], [-6.387, 5.42, 3.194], [-1.278, 5.42, 3.194], [1.278, 1.807, 3.194], [-1.278, 1.807, 3.194], [-7.667, 7.229, 4.455], [-3.835, 4.511, 4.469], [-1.278, 0.907, 4.474], [-1.274, 4.516, 4.477], [-8.947, 8.128, 4.47], [-5.115, 7.226, 4.459], [-5.112, 3.611, 4.462], [-6.393, 8.129, 4.468], [-6.393, 4.512, 4.469], [-0.005, 0.004, 4.463], [-2.552, 3.614, 4.465], [0.003, 3.614, 4.47], [-7.67, 6.315, 5.73], [-5.119, 6.317, 5.739], [-2.562, 6.318, 5.744], [-6.396, 9.037, 5.727], [-3.837, 5.412, 5.736], [-6.391, 5.41, 5.732], [-2.552, 2.712, 5.748], [1.28, 1.814, 5.737], [-7.667, 9.946, 5.75], [0.007, 2.716, 5.755], [-1.273, 1.818, 5.745], [-1.276, 5.426, 5.744], [-7.677, 7.225, 6.959], [-5.12, 7.221, 6.984], [-5.112, 3.598, 7.004], [-6.403, 8.117, 7.005], [-6.393, 4.492, 7.012], [-2.553, 3.608, 7.012], [-3.836, 4.501, 7.017], [-8.945, 8.137, 7.024], [-0.005, 0.019, 7.007], [0.01, 3.628, 7.015], [-1.274, 0.924, 7.038], [-1.275, 4.513, 7.036], [-6.414, 9.034, 8.273], [-7.676, 6.26, 8.269], [-3.842, 5.408, 8.277], [-2.563, 6.292, 8.301], [-6.393, 5.391, 8.29], [-5.127, 6.288, 8.289], [1.28, 1.833, 8.302], [-2.563, 2.708, 8.316], [-1.279, 5.42, 8.313], [-1.262, 1.858, 8.323], [-7.668, 9.934, 8.313], [0.016, 2.732, 8.327], [-7.669, 7.312, 9.294], [-5.124, 7.311, 9.407], [0.013, 0.12, 9.489], [-5.119, 3.659, 9.511], [0.063, 3.749, 9.513], [-8.894, 8.071, 9.535], [-2.594, 3.672, 9.542], [-3.855, 8.076, 9.539], [-6.429, 8.076, 9.539], [-3.867, 4.508, 9.55], [-1.232, 0.939, 9.568], [-1.287, 4.516, 9.63], [-1.504, 6.02, 11.065], [1.439, 3.502, 11.278], [-5.099, 8.09, 11.282], [-4.216, 5.606, 11.431], [-1.223, 3.204, 11.481], [-7.752, 8.344, 11.457], [-9.029, 6.441, 12.587], [-6.498, 6.307, 12.602], [-3.075, 7.471, 12.632], [0.213, 1.496, 12.71], [0.191, 5.044, 12.789], [-3.2, 3.809, 12.848], [-5.278, 8.105, 13.866], [1.528, 3.232, 13.921], [-1.93, 5.607, 13.964], [-4.479, 5.649, 13.968], [-7.832, 8.068, 13.979], [-1.08, 3.182, 14.03], [-3.176, 3.835, 15.31], [-6.557, 6.29, 15.214], [0.247, 1.446, 15.267], [-3.138, 7.521, 15.25], [-6.514, 9.946, 15.272], [0.264, 5.071, 15.315], [-1.841, 5.72, 16.55], [-5.228, 8.175, 16.508], [1.585, 3.332, 16.557], [-4.403, 5.737, 16.534], [-7.793, 8.152, 16.557], [-0.99, 3.292, 16.595], [-3.134, 7.517, 17.792], [-6.537, 9.93, 17.824], [0.278, 5.079, 17.856], [-3.17, 3.838, 17.848], [-6.573, 6.276, 17.822], [0.249, 1.434, 17.873], [-4.466, 5.636, 19.085], [-7.88, 8.032, 19.151], [-1.06, 3.188, 19.167], [-1.9, 5.616, 19.096], [-5.32, 8.063, 19.087], [1.505, 3.214, 19.144], [-3.156, 3.832, 20.381], [-6.582, 6.278, 20.371], [0.235, 1.423, 20.427], [-3.138, 7.516, 20.313], [-6.541, 9.914, 20.449], [0.278, 5.073, 20.461]]}, "structure_relaxed_in_r2scan": {"lattice_angstrom": [[2.555, 3.613, 0.0], [-10.22, 7.227, 0.0], [-4.855, 3.555, 35.664]], "species": ["Ni", "Ni", "Ni", "Nb", "Nb", "Nb", "Ni", "Ni", "Ni", "Ni", "Ni", "Ni", "Nb", "Nb", "Nb", "Ni", "Ni", "Ni", "N", "N", "B", "N", "N", "B", "N", "N", "B", "B", "B", "B", "N", "N", "B", "B", "N", "B", "N", "B", "N", "B", "B", "N", "N", "N", "N", "B", "B", "B", "N", "N", "N", "B", "B", "B", "N", "B", "B", "B", "N", "N", "N", "N", "B", "B", "B", "N", "B", "B", "N", "N", "N", "B", "N", "B", "N", "B", "N", "B", "N", "N", "N", "N", "N", "N", "B", "B", "B", "B", "B", "B", "N", "N", "N", "N", "N", "N", "B", "B", "B", "B", "B", "B", "N", "N", "N", "N", "N", "N", "B", "B", "B", "B", "B", "B", "N", "N", "N", "N", "N", "N", "B", "B", "B", "B", "B", "B", "N", "N", "N", "N", "N", "N", "B", "B", "B", "B", "B", "B", "N", "N", "N", "N", "N", "N", "B", "B", "B", "B", "B", "B", "B", "N", "N", "N", "N", "B", "B", "N", "N", "B", "B", "B", "N", "N", "N", "B", "B", "B", "N", "B", "N", "N", "B", "B", "B", "B", "B", "N", "N", "B", "N", "N", "B", "B", "N", "N", "B", "N", "B", "N", "B", "N", "B", "N", "B", "B", "N", "N", "B", "B", "B", "B", "B", "N", "B", "N", "N", "N", "N", "N", "Ni", "Ni", "Ni", "Nb", "Nb", "Nb", "Ni", "Ni", "Ni", "Ni", "Ni", "Ni", "Nb", "Nb", "Nb", "Ni", "Ni", "Ni", "Ni", "Ni", "Ni", "Ni", "Ni", "Ni", "Ni", "Ni", "Ni", "Nb", "Nb", "Nb", "Ni", "Ni", "Ni", "Ni", "Ni", "Ni", "Ni", "Ni", "Ni", "Nb", "Nb", "Nb", "Ni", "Ni", "Ni", "Ni", "Ni", "Ni"], "cartesian_positions_angstrom": [[-7.114, 9.394, -14.061], [-0.347, 4.656, -14.004], [-3.75, 6.99, -13.926], [0.534, 2.248, -14.061], [-2.908, 4.588, -13.837], [-6.304, 6.982, -13.845], [1.806, 4.064, -12.992], [-1.615, 2.737, -12.789], [-8.517, 7.591, -12.772], [-1.592, 6.329, -12.612], [-5.068, 8.779, -12.57], [-5.103, 5.064, -12.589], [-7.434, 9.521, -11.595], [-3.844, 6.772, -11.419], [-0.122, 4.492, -11.425], [0.182, 1.816, -11.288], [-6.543, 7.218, -11.135], [-2.759, 4.255, -11.108], [-2.607, 2.682, -9.664], [-0.007, 2.752, -9.601], [-1.279, 1.919, -9.557], [-5.083, 6.27, -9.52], [-7.614, 6.295, -9.544], [-1.385, 5.508, -9.583], [-7.629, 9.881, -9.536], [-2.625, 6.352, -9.506], [1.275, 1.914, -9.503], [-3.804, 5.43, -9.45], [-6.332, 9.042, -9.511], [-6.368, 5.575, -9.352], [-1.272, 0.923, -8.341], [-8.943, 8.129, -8.338], [-0.005, 3.663, -8.337], [0.009, 0.017, -8.341], [-1.305, 4.514, -8.328], [-2.568, 3.594, -8.324], [-6.386, 4.513, -8.288], [-7.657, 7.242, -8.315], [-6.364, 8.111, -8.29], [-5.095, 7.228, -8.28], [-5.121, 3.616, -8.285], [-3.835, 4.476, -8.276], [0.004, 2.721, -7.048], [-2.554, 2.695, -7.039], [-7.663, 9.943, -7.034], [-1.27, 1.813, -7.038], [1.28, 1.817, -7.034], [-1.286, 5.412, -7.032], [-5.103, 6.319, -6.999], [-2.56, 6.314, -7.002], [-7.664, 6.33, -7.012], [-6.384, 9.04, -7.015], [-3.827, 5.408, -6.997], [-6.388, 5.435, -6.984], [-8.944, 8.134, -5.754], [0.002, 3.611, -5.758], [-0.0, 0.001, -5.755], [-2.552, 3.604, -5.752], [-1.275, 0.902, -5.759], [-1.276, 4.509, -5.754], [-6.388, 8.131, -5.742], [-6.385, 4.515, -5.734], [-5.108, 7.229, -5.733], [-5.107, 3.603, -5.737], [-7.668, 7.233, -5.744], [-3.831, 4.506, -5.735], [1.277, 1.809, -4.474], [-1.277, 1.804, -4.477], [-7.664, 9.938, -4.471], [-0.0, 2.708, -4.473], [-2.555, 2.704, -4.473], [-1.277, 5.414, -4.473], [-5.109, 6.322, -4.463], [-6.388, 9.036, -4.468], [-2.555, 6.319, -4.463], [-6.388, 5.423, -4.462], [-7.666, 6.326, -4.466], [-3.83, 5.416, -4.464], [-6.387, 8.13, -3.194], [-3.832, 4.517, -3.194], [-6.387, 4.517, -3.194], [-1.278, 4.517, -3.194], [-8.942, 8.13, -3.194], [-1.278, 0.903, -3.194], [-7.665, 7.227, -3.194], [-5.11, 3.613, -3.194], [-5.11, 7.227, -3.194], [-2.555, 3.613, -3.194], [-10.22, 7.227, -3.194], [0.0, 3.613, -3.194], [-7.665, 6.323, -1.916], [-2.555, 6.323, -1.916], [-5.11, 6.323, -1.916], [-2.555, 2.71, -1.916], [-7.665, 9.936, -1.916], [0.0, 2.71, -1.916], [-6.387, 9.033, -1.916], [-3.832, 5.42, -1.916], [-6.387, 5.42, -1.916], [-1.278, 5.42, -1.916], [1.278, 1.807, -1.916], [-1.278, 1.807, -1.916], [-6.387, 8.13, -0.639], [-3.832, 4.517, -0.639], [-6.387, 4.517, -0.639], [-1.278, 4.517, -0.639], [-8.942, 8.13, -0.639], [-1.278, 0.903, -0.639], [-7.665, 7.227, -0.639], [-5.11, 3.613, -0.639], [-5.11, 7.227, -0.639], [-2.555, 3.613, -0.639], [0.0, 0.0, -0.639], [0.0, 3.613, -0.639], [-7.665, 6.323, 0.639], [-2.555, 6.323, 0.639], [-5.11, 6.323, 0.639], [-2.555, 2.71, 0.639], [-7.665, 9.936, 0.639], [0.0, 2.71, 0.639], [-6.387, 9.033, 0.639], [-3.832, 5.42, 0.639], [-6.387, 5.42, 0.639], [-1.278, 5.42, 0.639], [-8.942, 9.033, 0.639], [-1.278, 1.807, 0.639], [-6.387, 8.13, 1.916], [-3.832, 4.517, 1.916], [-6.387, 4.517, 1.916], [-1.278, 4.517, 1.916], [-8.942, 8.13, 1.916], [-1.278, 0.903, 1.916], [-7.665, 7.227, 1.916], [-5.11, 3.613, 1.916], [-5.11, 7.227, 1.916], [-2.555, 3.613, 1.916], [-10.22, 7.227, 1.916], [0.0, 3.613, 1.916], [-7.665, 6.323, 3.194], [-2.555, 6.323, 3.194], [-5.11, 6.323, 3.194], [-2.555, 2.71, 3.194], [-7.665, 9.936, 3.194], [0.0, 2.71, 3.194], [-6.387, 9.033, 3.194], [-3.832, 5.42, 3.194], [-6.387, 5.42, 3.194], [-1.278, 5.42, 3.194], [1.278, 1.807, 3.194], [-1.278, 1.807, 3.194], [-7.668, 7.231, 4.458], [-3.831, 4.514, 4.468], [-1.275, 0.909, 4.472], [-1.276, 4.518, 4.475], [-8.944, 8.134, 4.47], [-5.11, 7.223, 4.468], [-5.108, 3.61, 4.468], [-6.388, 8.13, 4.466], [-6.389, 4.513, 4.468], [-0.002, 0.005, 4.47], [-2.553, 3.612, 4.474], [0.002, 3.619, 4.474], [-7.669, 6.319, 5.73], [-5.116, 6.316, 5.745], [-2.553, 6.318, 5.744], [-6.395, 9.035, 5.735], [-3.831, 5.414, 5.744], [-6.388, 5.409, 5.744], [-2.554, 2.714, 5.755], [1.275, 1.818, 5.746], [-7.667, 9.945, 5.749], [0.006, 2.724, 5.755], [-1.274, 1.821, 5.754], [-1.275, 5.42, 5.756], [-7.674, 7.226, 6.973], [-5.117, 7.217, 7.014], [-5.109, 3.602, 7.022], [-6.402, 8.122, 7.002], [-6.392, 4.497, 7.015], [-2.556, 3.616, 7.038], [-3.836, 4.512, 7.014], [-8.941, 8.139, 7.017], [-0.004, 0.021, 7.026], [0.018, 3.639, 7.036], [-1.265, 0.933, 7.034], [-1.271, 4.517, 7.044], [-6.418, 9.032, 8.291], [-7.675, 6.256, 8.271], [-3.84, 5.418, 8.299], [-2.556, 6.303, 8.305], [-6.386, 5.386, 8.318], [-5.129, 6.292, 8.303], [1.291, 1.837, 8.321], [-2.56, 2.719, 8.328], [-1.277, 5.424, 8.331], [-1.257, 1.868, 8.348], [-7.661, 9.944, 8.316], [0.029, 2.743, 8.333], [-7.676, 7.323, 9.255], [-5.128, 7.292, 9.468], [0.021, 0.111, 9.521], [-5.115, 3.643, 9.551], [0.085, 3.749, 9.537], [-8.883, 8.065, 9.543], [-2.61, 3.681, 9.577], [-3.859, 8.069, 9.546], [-6.448, 8.06, 9.518], [-3.87, 4.531, 9.544], [-1.221, 0.955, 9.577], [-1.282, 4.511, 9.651], [-1.492, 5.966, 11.105], [1.468, 3.536, 11.308], [-4.958, 8.1, 11.347], [-4.148, 5.602, 11.43], [-1.198, 3.184, 11.486], [-7.669, 8.408, 11.453], [-8.952, 6.476, 12.631], [-6.434, 6.369, 12.593], [-2.979, 7.474, 12.683], [0.289, 1.508, 12.73], [0.234, 5.064, 12.84], [-3.153, 3.808, 12.879], [-5.189, 8.157, 13.878], [1.587, 3.268, 13.934], [-1.882, 5.598, 13.996], [-4.432, 5.698, 13.964], [-7.736, 8.13, 13.983], [-1.018, 3.164, 14.038], [-3.114, 3.836, 15.328], [-6.486, 6.34, 15.212], [0.314, 1.476, 15.283], [-3.07, 7.547, 15.243], [-6.451, 9.988, 15.266], [0.327, 5.076, 15.342], [-1.779, 5.723, 16.57], [-5.155, 8.227, 16.509], [1.65, 3.368, 16.582], [-4.329, 5.774, 16.508], [-7.723, 8.192, 16.551], [-0.93, 3.314, 16.607], [-3.072, 7.558, 17.773], [-6.479, 9.965, 17.835], [0.338, 5.1, 17.881], [-3.108, 3.86, 17.844], [-6.507, 6.32, 17.805], [0.318, 1.468, 17.882], [-4.403, 5.689, 19.048], [-7.824, 8.058, 19.147], [-1.002, 3.204, 19.174], [-1.846, 5.644, 19.1], [-5.254, 8.099, 19.08], [1.567, 3.246, 19.164], [-3.09, 3.867, 20.371], [-6.528, 6.33, 20.355], [0.301, 1.459, 20.451], [-3.07, 7.572, 20.27], [-6.488, 9.95, 20.458], [0.346, 5.101, 20.473]]}}, {"contact_face": "(110)", "contact_strains_percent": [-1.9, -5.0], "area_angstrom2": 27.7, "formula": "B45N45Nb8Ni22", "electron_barrier_eV": 2.99, "hole_barrier_eV": 2.79, "interface_energy_J_per_m2": 3.54, "rough_electron_barriers_at_the_semiconductors_upper_and_lower_faces_from_the_field_in_its_middle_eV": [3.13, 2.86], "k_mesh": [6, 4, 1], "largest_force_eV_per_angstrom": 0.235, "relaxation_settled": true, "thickest_mixed_layer_angstrom": 0.0, "contact_atoms": 30, "contact_atoms_over_3.6_angstrom_from_the_semiconductors": 19, "structure_from_the_learned_potential": {"lattice_angstrom": [[2.555, 3.613, 0.0], [-5.11, 3.613, 0.0], [0.635, 0.068, 32.494]], "species": ["Ni", "Ni", "Ni", "Ni", "Nb", "Nb", "Ni", "Ni", "N", "N", "N", "B", "B", "B", "B", "N", "N", "N", "B", "B", "N", "N", "N", "B", "B", "B", "B", "B", "N", "N", "N", "B", "B", "B", "N", "B", "N", "N", "N", "N", "N", "B", "B", "B", "N", "N", "N", "B", "B", "B", "N", "N", "N", "B", "B", "B", "N", "N", "N", "B", "B", "B", "N", "N", "N", "B", "B", "B", "N", "N", "N", "B", "B", "B", "N", "B", "N", "B", "B", "N", "B", "B", "N", "N", "N", "B", "N", "B", "N", "B", "B", "N", "B", "B", "N", "N", "B", "N", "Ni", "Ni", "Nb", "Nb", "Ni", "Ni", "Ni", "Ni", "Ni", "Ni", "Nb", "Nb", "Ni", "Ni", "Ni", "Ni", "Ni", "Ni", "Nb", "Nb", "Ni", "Ni"], "cartesian_positions_angstrom": [[-3.962, 4.49, -13.47], [-0.525, 3.93, -13.443], [-1.895, 5.808, -12.7], [-1.087, 1.577, -12.694], [0.895, 2.702, -11.729], [-2.417, 3.591, -11.694], [-0.261, 4.81, -11.082], [0.31, 0.383, -11.062], [-2.527, 2.643, -9.6], [-2.566, 6.285, -9.575], [0.016, 2.677, -9.559], [1.265, 1.797, -9.519], [-1.296, 5.481, -9.483], [-1.244, 1.886, -9.467], [0.013, 3.609, -8.307], [-1.267, 0.887, -8.313], [-1.287, 4.484, -8.307], [-3.83, 4.462, -8.293], [-0.008, -0.035, -8.303], [-2.558, 3.598, -8.278], [-2.555, 2.687, -7.023], [0.009, 2.701, -7.026], [-2.561, 6.302, -7.018], [-1.282, 5.407, -7.006], [1.278, 1.788, -7.006], [-1.267, 1.804, -7.002], [0.007, 3.607, -5.742], [-2.555, 3.602, -5.741], [-1.27, 0.896, -5.743], [-1.277, 4.504, -5.744], [-3.833, 4.503, -5.738], [0.003, -0.015, -5.74], [-1.281, 1.802, -4.462], [1.278, 1.802, -4.462], [-0.003, 2.7, -4.471], [-1.274, 5.411, -4.464], [-2.558, 2.704, -4.471], [-2.553, 6.312, -4.467], [-1.278, 4.517, -3.194], [-3.832, 4.517, -3.194], [-1.278, 0.903, -3.194], [-2.555, 3.613, -3.194], [-5.11, 3.613, -3.194], [0.0, 3.613, -3.194], [-2.555, 2.71, -1.916], [-2.555, 6.323, -1.916], [0.0, 2.71, -1.916], [-1.278, 5.42, -1.916], [1.278, 1.807, -1.916], [-1.278, 1.807, -1.916], [-1.278, 4.517, -0.639], [-3.832, 4.517, -0.639], [-1.278, 0.903, -0.639], [-2.555, 3.613, -0.639], [0.0, 0.0, -0.639], [0.0, 3.613, -0.639], [-2.555, 2.71, 0.639], [-2.555, 6.323, 0.639], [0.0, 2.71, 0.639], [-1.278, 5.42, 0.639], [-3.832, 5.42, 0.639], [-1.278, 1.807, 0.639], [-1.278, 4.517, 1.916], [-3.832, 4.517, 1.916], [-1.278, 0.903, 1.916], [-2.555, 3.613, 1.916], [-5.11, 3.613, 1.916], [0.0, 3.613, 1.916], [-2.555, 2.71, 3.194], [-2.555, 6.323, 3.194], [0.0, 2.71, 3.194], [-1.278, 5.42, 3.194], [1.278, 1.807, 3.194], [-1.278, 1.807, 3.194], [-1.282, 4.506, 4.472], [-0.002, 3.607, 4.462], [-1.281, 0.893, 4.462], [-2.56, 3.608, 4.467], [-0.005, -0.005, 4.465], [-3.839, 4.506, 4.475], [-1.276, 1.797, 5.718], [-1.278, 5.418, 5.729], [-0.004, 2.705, 5.74], [-2.557, 2.704, 5.749], [-2.552, 6.319, 5.753], [1.276, 1.801, 5.745], [1.283, 4.475, 7.022], [-0.016, 3.624, 7.012], [-1.292, 4.506, 7.019], [-2.559, 3.642, 7.027], [0.009, -0.007, 7.049], [-3.832, 4.508, 7.045], [-1.286, 1.884, 8.123], [-1.262, 5.488, 8.191], [-2.54, 2.643, 8.209], [-0.038, 2.7, 8.248], [1.244, 1.871, 8.296], [-2.538, 6.301, 8.336], [-4.536, 4.27, 9.874], [-0.037, 5.282, 9.887], [-0.503, 2.88, 10.413], [-2.517, 5.575, 10.516], [1.366, 4.045, 11.472], [-2.885, 3.369, 11.525], [-0.85, 4.694, 12.225], [0.793, 1.653, 12.248], [-2.211, 6.572, 13.072], [-1.401, 2.289, 13.113], [-2.709, 4.266, 13.952], [0.612, 3.544, 13.964], [0.107, 1.213, 14.79], [-0.695, 5.521, 14.782], [-1.264, 3.094, 15.638], [-2.915, 6.178, 15.64], [0.833, 4.441, 16.494], [-3.486, 3.754, 16.493], [0.318, 2.121, 17.326], [-1.463, 5.009, 17.32], [-1.973, 2.695, 18.192], [2.333, 3.362, 18.182]]}, "structure_relaxed_in_r2scan": {"lattice_angstrom": [[2.555, 3.613, 0.0], [-5.11, 3.613, 0.0], [0.641, 0.211, 32.543]], "species": ["Ni", "Ni", "Ni", "Ni", "Nb", "Nb", "Ni", "Ni", "N", "N", "N", "B", "B", "B", "B", "N", "N", "N", "B", "B", "N", "N", "N", "B", "B", "B", "B", "B", "N", "N", "N", "B", "B", "B", "N", "B", "N", "N", "N", "N", "N", "B", "B", "B", "N", "N", "N", "B", "B", "B", "N", "N", "N", "B", "B", "B", "N", "N", "N", "B", "B", "B", "N", "N", "N", "B", "B", "B", "N", "N", "N", "B", "B", "B", "N", "B", "N", "B", "B", "N", "B", "B", "N", "N", "N", "B", "N", "B", "N", "B", "B", "N", "B", "B", "N", "N", "B", "N", "Ni", "Ni", "Nb", "Nb", "Ni", "Ni", "Ni", "Ni", "Ni", "Ni", "Nb", "Nb", "Ni", "Ni", "Ni", "Ni", "Ni", "Ni", "Nb", "Nb", "Ni", "Ni"], "cartesian_positions_angstrom": [[-3.981, 4.3, -13.49], [-0.542, 3.793, -13.48], [-1.891, 5.628, -12.662], [-1.126, 1.43, -12.715], [0.856, 2.552, -11.819], [-2.451, 3.388, -11.71], [-0.193, 4.586, -10.966], [0.292, 0.268, -11.095], [-2.541, 2.676, -9.583], [-2.561, 6.296, -9.55], [0.003, 2.729, -9.578], [1.271, 1.842, -9.532], [-1.296, 5.497, -9.478], [-1.252, 1.89, -9.508], [0.009, 3.636, -8.325], [-1.266, 0.904, -8.317], [-1.281, 4.509, -8.298], [-3.835, 4.5, -8.314], [-0.001, -0.0, -8.314], [-2.556, 3.629, -8.304], [-2.556, 2.709, -7.034], [0.005, 2.715, -7.037], [-2.557, 6.323, -7.024], [-1.281, 5.423, -7.012], [1.278, 1.807, -7.025], [-1.272, 1.813, -7.024], [0.003, 3.612, -5.752], [-2.556, 3.611, -5.75], [-1.277, 0.904, -5.753], [-1.277, 4.514, -5.75], [-3.833, 4.515, -5.752], [-0.002, -0.001, -5.75], [-1.276, 1.805, -4.472], [1.28, 1.805, -4.471], [0.002, 2.71, -4.472], [-1.278, 5.415, -4.47], [-2.556, 2.708, -4.472], [-2.552, 6.324, -4.472], [-1.278, 4.517, -3.194], [-3.832, 4.517, -3.194], [-1.278, 0.903, -3.194], [-2.555, 3.613, -3.194], [-5.11, 3.613, -3.194], [0.0, 3.613, -3.194], [-2.555, 2.71, -1.916], [-2.555, 6.323, -1.916], [0.0, 2.71, -1.916], [-1.278, 5.42, -1.916], [1.278, 1.807, -1.916], [-1.278, 1.807, -1.916], [-1.278, 4.517, -0.639], [-3.832, 4.517, -0.639], [-1.278, 0.903, -0.639], [-2.555, 3.613, -0.639], [0.0, 0.0, -0.639], [0.0, 3.613, -0.639], [-2.555, 2.71, 0.639], [-2.555, 6.323, 0.639], [0.0, 2.71, 0.639], [-1.278, 5.42, 0.639], [-3.832, 5.42, 0.639], [-1.278, 1.807, 0.639], [-1.278, 4.517, 1.916], [-3.832, 4.517, 1.916], [-1.278, 0.903, 1.916], [-2.555, 3.613, 1.916], [-5.11, 3.613, 1.916], [0.0, 3.613, 1.916], [-2.555, 2.71, 3.194], [-2.555, 6.323, 3.194], [0.0, 2.71, 3.194], [-1.278, 5.42, 3.194], [1.278, 1.807, 3.194], [-1.278, 1.807, 3.194], [-1.275, 4.516, 4.472], [0.001, 3.609, 4.468], [-1.275, 0.899, 4.47], [-2.554, 3.611, 4.472], [0.004, -0.001, 4.474], [-3.83, 4.517, 4.477], [-1.274, 1.81, 5.732], [-1.278, 5.427, 5.738], [-0.002, 2.711, 5.744], [-2.555, 2.71, 5.749], [-2.55, 6.323, 5.757], [1.279, 1.814, 5.752], [1.285, 4.484, 7.033], [-0.012, 3.624, 7.031], [-1.284, 4.512, 7.019], [-2.557, 3.643, 7.042], [0.014, 0.002, 7.05], [-3.829, 4.521, 7.043], [-1.287, 1.898, 8.137], [-1.255, 5.484, 8.201], [-2.544, 2.66, 8.222], [-0.032, 2.706, 8.256], [1.248, 1.88, 8.299], [-2.531, 6.308, 8.344], [-4.536, 4.306, 9.87], [-0.013, 5.277, 9.89], [-0.5, 2.912, 10.415], [-2.507, 5.588, 10.486], [1.363, 4.043, 11.484], [-2.878, 3.382, 11.528], [-0.842, 4.719, 12.254], [0.799, 1.623, 12.258], [-2.219, 6.562, 13.077], [-1.4, 2.301, 13.1], [-2.72, 4.26, 13.968], [0.615, 3.54, 13.966], [0.104, 1.213, 14.812], [-0.701, 5.503, 14.809], [-1.269, 3.064, 15.656], [-2.911, 6.177, 15.659], [0.83, 4.409, 16.506], [-3.484, 3.744, 16.507], [0.309, 2.094, 17.356], [-1.462, 4.985, 17.34], [-1.984, 2.675, 18.214], [2.337, 3.32, 18.235]]}}], "notes_on_the_results": {"notes": ["the search could add or remove atoms at the chemical potentials given, as if from a reservoir, and the interface energy includes what that gained; had the two crystals been their only source, with pure elements left over, the same cells would give 3.86 J/m², or less if those elements reacted in turn"]}, "run_times": ["structure search with the learned potential PET-MAD, 2 runs (120 to 258 atoms): 835 to 1,653 s each on 16 vCPUs (AMD EPYC).", "r²SCAN relaxation in our DFT code, 2 runs (120 to 258 atoms): 225 to 1,560 s each on 16 vCPUs (AMD EPYC, Intel Xeon).", "r²SCAN single point in our DFT code (258 atoms): 1,764 s on 16 vCPUs (AMD EPYC).", "r²SCAN single point in our DFT code (120 atoms): 68 s on 16 vCPUs (AMD EPYC)."]}